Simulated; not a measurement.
{"material": "amorphous Nb₀.₈Ta₀.₂O₂.₅ on GaN", "family": "amorphous insulators on GaN and silicon carbide", "design": {"channel": "GaN", "host": "Nb", "guest": "Ta", "share": 0.2, "nitrogen": 0}, "what": "one periodic stack of amorphous Nb₀.₈Ta₀.₂O₂.₅ and GaN(0001), with two interfaces", "formula": "Ga120Nb24Ta6H18N120O84", "method": "Quenched from the melt with the learned potential PET-MAD, and partly relaxed in r²SCAN with the channel's inner planes held. The barriers use this stack's line-up, HSE06 edges for the channel, and dielectric-dependent PBE0 edges for the vibrating glass. The channel is two mirrored halves, whose backs are capped with hydrogen and face each other across a gap.", "check_against_measurements": {"summary": "Barriers for holes were compared with 18 photoemission values from three groups, mostly of simple oxides on GaN. A change of insulator within one group's values was 0.63 eV off, against 1.03 eV for predicting no change, but among the metal oxides alone it was hardly better than predicting no change. Barriers for electrons failed the same check (1.6 eV off, no better than no change), and oxynitrides, the interface's own dipole and the other properties are unchecked.", "properties": {"barrier for holes": {"bar": "missed, with an error in a change of 0.63 eV, where 0.5 was allowed and predicting no change gives 1.03", "least_change_taken_as_resolved": "0.65 eV"}}, "failed": {"barrier for electrons": "an error in a change of 1.63 eV, against a bar of 0.50 and 1.60 for predicting no change"}}, "known_limit": "Against 12 measured cases on GaN and SiC, ten of this method's conduction edges were within about 0.8 eV, as often high as low. MgO's was about 3 eV too low, and that of an oxide of Al and Ti 1.5 eV too high. So a change in the barrier for electrons between insulators was no better than predicting none.", "caveats": ["By our own rule, a cell is partly crystallised if its cations' strongest Bragg peak is over half a perfect crystal's. Glassy ones have 0.15 to 0.4 of it, and some lie between.", "The hybrid's gaps of these glasses can miss those of real films by about 2 eV either way. Silica's is 9.9 eV against a measured 8.9 (Afanas'ev and Stesmans, 2000), and MgO's barriers on GaN are 2.3 eV for holes and 0.1 for electrons, against a measured 1.2 and 2.8 (Supardan and colleagues, 2019)."], "quench_ps": 13.8, "partly_crystallised": false, "strongest_bragg_peak_of_the_cations": 0.253, "barriers_ev": {"electrons": 0.541, "holes": 1.427}, "r2scan_gap_at_one_k_point_ev": 2.396, "largest_force_left_ev_angstrom": 0.348, "structure_from_learned_potential": {"lattice_angstrom": [[9.567, 5.524, 0.0], [-9.567, 5.524, 0.0], [0.0, 0.0, 48.936]], "sites_fractional": [["Ga", 0.9965, 0.4932, 0.5748], ["Ga", 0.167, 0.8317, 0.5735], ["Ga", 0.9993, 0.9956, 0.5732], ["Ga", 0.1608, 0.328, 0.5743], ["Ga", 0.3346, 0.6643, 0.5674], ["Ga", 0.3364, 0.1672, 0.5732], ["Ga", 0.508, 0.498, 0.574], ["Ga", 0.6686, 0.8256, 0.5748], ["Ga", 0.5052, 0.0024, 0.5737], ["Ga", 0.6671, 0.329, 0.5724], ["Ga", 0.8365, 0.6603, 0.5715], ["Ga", 0.8324, 0.1666, 0.5736], ["N", 0.1658, 0.6628, 0.561], ["N", 0.3351, 0.9978, 0.561], ["N", 0.1666, 0.1645, 0.5611], ["N", 0.3349, 0.4955, 0.5621], ["N", 0.5024, 0.8315, 0.5608], ["N", 0.5009, 0.3312, 0.5591], ["N", 0.6702, 0.6628, 0.5593], ["N", 0.8321, 0.9973, 0.5616], ["N", 0.6681, 0.1643, 0.5589], ["N", 0.8344, 0.4933, 0.5591], ["N", 0.0021, 0.8316, 0.5594], ["N", 0.9996, 0.3313, 0.5597], ["Ga", 0.1644, 0.6658, 0.5201], ["Ga", 0.3339, 0.0001, 0.5208], ["Ga", 0.1667, 0.1662, 0.5208], ["Ga", 0.3337, 0.4973, 0.5203], ["Ga", 0.5024, 0.8351, 0.5201], ["Ga", 0.5006, 0.3332, 0.5201], ["Ga", 0.6672, 0.6661, 0.5202], ["Ga", 0.8331, 0.9999, 0.521], ["Ga", 0.6674, 0.1671, 0.52], ["Ga", 0.8332, 0.4986, 0.52], ["Ga", 0.0, 0.8332, 0.52], ["Ga", 0.9994, 0.3331, 0.5204], ["N", 0.0, 0.5, 0.5072], ["N", 0.1667, 0.8333, 0.5072], ["N", 0.0, 0.0, 0.5072], ["N", 0.1667, 0.3333, 0.5072], ["N", 0.3333, 0.6667, 0.5072], ["N", 0.3333, 0.1667, 0.5072], ["N", 0.5, 0.5, 0.5072], ["N", 0.6667, 0.8333, 0.5072], ["N", 0.5, 0.0, 0.5072], ["N", 0.6667, 0.3333, 0.5072], ["N", 0.8333, 0.6667, 0.5072], ["N", 0.8333, 0.1667, 0.5072], ["Ga", 0.0, 0.5, 0.4672], ["Ga", 0.1667, 0.8333, 0.4672], ["Ga", 0.0, 0.0, 0.4672], ["Ga", 0.1667, 0.3333, 0.4672], ["Ga", 0.3333, 0.6667, 0.4672], ["Ga", 0.3333, 0.1667, 0.4672], ["Ga", 0.5, 0.5, 0.4672], ["Ga", 0.6667, 0.8333, 0.4672], ["Ga", 0.5, 0.0, 0.4672], ["Ga", 0.6667, 0.3333, 0.4672], ["Ga", 0.8333, 0.6667, 0.4672], ["Ga", 0.8333, 0.1667, 0.4672], ["N", 0.1667, 0.6667, 0.4541], ["N", 0.3333, 1.0, 0.4541], ["N", 0.1667, 0.1667, 0.4541], ["N", 0.3333, 0.5, 0.4541], ["N", 0.5, 0.8333, 0.4541], ["N", 0.5, 0.3333, 0.4541], ["N", 0.6667, 0.6667, 0.4541], ["N", 0.8333, 1.0, 0.4541], ["N", 0.6667, 0.1667, 0.4541], ["N", 0.8333, 0.5, 0.4541], ["N", 0.0, 0.8333, 0.4541], ["N", 1.0, 0.3333, 0.4541], ["Ga", 0.1667, 0.6667, 0.4141], ["Ga", 0.3333, 1.0, 0.4141], ["Ga", 0.1667, 0.1667, 0.4141], ["Ga", 0.3333, 0.5, 0.4141], ["Ga", 0.5, 0.8333, 0.4141], ["Ga", 0.5, 0.3333, 0.4141], ["Ga", 0.6667, 0.6667, 0.4141], ["Ga", 0.8333, 1.0, 0.4141], ["Ga", 0.6667, 0.1667, 0.4141], ["Ga", 0.8333, 0.5, 0.4141], ["Ga", 0.0, 0.8333, 0.4141], ["Ga", 1.0, 0.3333, 0.4141], ["N", 0.0, 0.5, 0.4011], ["N", 0.1667, 0.8333, 0.4011], ["N", 0.0, 0.0, 0.4011], ["N", 0.1667, 0.3333, 0.4011], ["N", 0.3333, 0.6667, 0.4011], ["N", 0.3333, 0.1667, 0.4011], ["N", 0.5, 0.5, 0.4011], ["N", 0.6667, 0.8333, 0.4011], ["N", 0.5, 0.0, 0.4011], ["N", 0.6667, 0.3333, 0.4011], ["N", 0.8333, 0.6667, 0.4011], ["N", 0.8333, 0.1667, 0.4011], ["Ga", 0.0, 0.5, 0.3611], ["Ga", 0.1667, 0.8333, 0.3611], ["Ga", 0.0, 0.0, 0.3611], ["Ga", 0.1667, 0.3333, 0.3611], ["Ga", 0.3333, 0.6667, 0.3611], ["Ga", 0.3333, 0.1667, 0.3611], ["Ga", 0.5, 0.5, 0.3611], ["Ga", 0.6667, 0.8333, 0.3611], ["Ga", 0.5, 0.0, 0.3611], ["Ga", 0.6667, 0.3333, 0.3611], ["Ga", 0.8333, 0.6667, 0.3611], ["Ga", 0.8333, 0.1667, 0.3611], ["N", 0.1667, 0.6667, 0.348], ["N", 0.3333, 1.0, 0.348], ["N", 0.1667, 0.1667, 0.348], ["N", 0.3333, 0.5, 0.348], ["N", 0.5, 0.8333, 0.348], ["N", 0.5, 0.3333, 0.348], ["N", 0.6667, 0.6667, 0.348], ["N", 0.8333, 1.0, 0.348], ["N", 0.6667, 0.1667, 0.348], ["N", 0.8333, 0.5, 0.348], ["N", 0.0, 0.8333, 0.348], ["N", 1.0, 0.3333, 0.348], ["H", 0.3333, 1.0, 0.3271], ["H", 0.1667, 0.1667, 0.3271], ["H", 0.3333, 0.5, 0.3271], ["H", 0.5, 0.8333, 0.3271], ["H", 0.6667, 0.6667, 0.3271], ["H", 0.6667, 0.1667, 0.3271], ["H", 0.8333, 0.5, 0.3271], ["H", 0.0, 0.8333, 0.3271], ["H", 1.0, 0.3333, 0.3271], ["Ga", 0.9971, 0.5034, 0.0001], ["Ga", 0.1646, 0.8336, 0.0005], ["Ga", 0.0047, 0.0096, 0.9991], ["Ga", 0.1695, 0.3371, 0.9989], ["Ga", 0.3326, 0.6677, 0.9993], ["Ga", 0.334, 0.1701, 0.0008], ["Ga", 0.5012, 0.5023, 0.0012], ["Ga", 0.6668, 0.8361, 0.9995], ["Ga", 0.5012, 0.0017, 0.0018], ["Ga", 0.6668, 0.3371, 0.0001], ["Ga", 0.8343, 0.672, 0.0007], ["Ga", 0.833, 0.1704, 0.0012], ["N", 0.1669, 0.668, 0.0127], ["N", 0.3327, 0.0013, 0.0137], ["N", 0.1701, 0.1728, 0.0135], ["N", 0.3335, 0.5026, 0.0133], ["N", 0.4991, 0.8333, 0.013], ["N", 0.5004, 0.3356, 0.0133], ["N", 0.6666, 0.6709, 0.013], ["N", 0.8346, 0.0026, 0.0128], ["N", 0.6661, 0.1705, 0.0136], ["N", 0.8315, 0.5034, 0.0143], ["N", 0.0013, 0.8406, 0.0125], ["N", 0.0018, 0.3371, 0.0122], ["Ga", 0.167, 0.6667, 0.0528], ["Ga", 0.3331, 0.0002, 0.0532], ["Ga", 0.1672, 0.1676, 0.053], ["Ga", 0.3329, 0.5001, 0.0529], ["Ga", 0.4998, 0.8326, 0.0529], ["Ga", 0.5003, 0.3335, 0.0531], ["Ga", 0.6668, 0.6674, 0.053], ["Ga", 0.8337, 1.0, 0.0528], ["Ga", 0.6667, 0.1677, 0.0533], ["Ga", 0.8331, 0.5003, 0.0533], ["Ga", 0.0004, 0.8347, 0.0528], ["Ga", 0.001, 0.3342, 0.0526], ["N", 0.0, 0.5, 0.0662], ["N", 0.1667, 0.8333, 0.0662], ["N", 0.0, 0.0, 0.0662], ["N", 0.1667, 0.3333, 0.0662], ["N", 0.3333, 0.6667, 0.0662], ["N", 0.3333, 0.1667, 0.0662], ["N", 0.5, 0.5, 0.0662], ["N", 0.6667, 0.8333, 0.0662], ["N", 0.5, 0.0, 0.0662], ["N", 0.6667, 0.3333, 0.0662], ["N", 0.8333, 0.6667, 0.0662], ["N", 0.8333, 0.1667, 0.0662], ["Ga", 0.0, 0.5, 0.1061], ["Ga", 0.1667, 0.8333, 0.1061], ["Ga", 0.0, 0.0, 0.1061], ["Ga", 0.1667, 0.3333, 0.1061], ["Ga", 0.3333, 0.6667, 0.1061], ["Ga", 0.3333, 0.1667, 0.1061], ["Ga", 0.5, 0.5, 0.1061], ["Ga", 0.6667, 0.8333, 0.1061], ["Ga", 0.5, 0.0, 0.1061], ["Ga", 0.6667, 0.3333, 0.1061], ["Ga", 0.8333, 0.6667, 0.1061], ["Ga", 0.8333, 0.1667, 0.1061], ["N", 0.1667, 0.6667, 0.1192], ["N", 0.3333, 1.0, 0.1192], ["N", 0.1667, 0.1667, 0.1192], ["N", 0.3333, 0.5, 0.1192], ["N", 0.5, 0.8333, 0.1192], ["N", 0.5, 0.3333, 0.1192], ["N", 0.6667, 0.6667, 0.1192], ["N", 0.8333, 1.0, 0.1192], ["N", 0.6667, 0.1667, 0.1192], ["N", 0.8333, 0.5, 0.1192], ["N", 0.0, 0.8333, 0.1192], ["N", 1.0, 0.3333, 0.1192], ["Ga", 0.1667, 0.6667, 0.1592], ["Ga", 0.3333, 1.0, 0.1592], ["Ga", 0.1667, 0.1667, 0.1592], ["Ga", 0.3333, 0.5, 0.1592], ["Ga", 0.5, 0.8333, 0.1592], ["Ga", 0.5, 0.3333, 0.1592], ["Ga", 0.6667, 0.6667, 0.1592], ["Ga", 0.8333, 1.0, 0.1592], ["Ga", 0.6667, 0.1667, 0.1592], ["Ga", 0.8333, 0.5, 0.1592], ["Ga", 0.0, 0.8333, 0.1592], ["Ga", 1.0, 0.3333, 0.1592], ["N", 0.0, 0.5, 0.1723], ["N", 0.1667, 0.8333, 0.1723], ["N", 0.0, 0.0, 0.1723], ["N", 0.1667, 0.3333, 0.1723], ["N", 0.3333, 0.6667, 0.1723], ["N", 0.3333, 0.1667, 0.1723], ["N", 0.5, 0.5, 0.1723], ["N", 0.6667, 0.8333, 0.1723], ["N", 0.5, 0.0, 0.1723], ["N", 0.6667, 0.3333, 0.1723], ["N", 0.8333, 0.6667, 0.1723], ["N", 0.8333, 0.1667, 0.1723], ["Ga", 0.0, 0.5, 0.2123], ["Ga", 0.1667, 0.8333, 0.2123], ["Ga", 0.0, 0.0, 0.2123], ["Ga", 0.1667, 0.3333, 0.2123], ["Ga", 0.3333, 0.6667, 0.2123], ["Ga", 0.3333, 0.1667, 0.2123], ["Ga", 0.5, 0.5, 0.2123], ["Ga", 0.6667, 0.8333, 0.2123], ["Ga", 0.5, 0.0, 0.2123], ["Ga", 0.6667, 0.3333, 0.2123], ["Ga", 0.8333, 0.6667, 0.2123], ["Ga", 0.8333, 0.1667, 0.2123], ["N", 0.1667, 0.6667, 0.2254], ["N", 0.3333, 1.0, 0.2254], ["N", 0.1667, 0.1667, 0.2254], ["N", 0.3333, 0.5, 0.2254], ["N", 0.5, 0.8333, 0.2254], ["N", 0.5, 0.3333, 0.2254], ["N", 0.6667, 0.6667, 0.2254], ["N", 0.8333, 1.0, 0.2254], ["N", 0.6667, 0.1667, 0.2254], ["N", 0.8333, 0.5, 0.2254], ["N", 0.0, 0.8333, 0.2254], ["N", 1.0, 0.3333, 0.2254], ["H", 0.3333, 1.0, 0.2462], ["H", 0.1667, 0.1667, 0.2462], ["H", 0.3333, 0.5, 0.2462], ["H", 0.5, 0.8333, 0.2462], ["H", 0.6667, 0.6667, 0.2462], ["H", 0.6667, 0.1667, 0.2462], ["H", 0.8333, 0.5, 0.2462], ["H", 0.0, 0.8333, 0.2462], ["H", 1.0, 0.3333, 0.2462], ["O", 0.2581, 0.5361, 0.7103], ["O", 0.9818, 0.4916, 0.7139], ["Nb", 0.2082, 0.1644, 0.6735], ["O", 0.0373, 0.071, 0.9631], ["O", 0.5123, 0.7572, 0.8442], ["Nb", 0.9619, 0.3518, 0.7409], ["O", 0.666, 0.8581, 0.9619], ["Nb", 0.0987, 0.6352, 0.8388], ["O", 0.7828, 0.2701, 0.7536], ["O", 0.0009, 0.3073, 0.9178], ["O", 0.1169, 0.4488, 0.6613], ["O", 0.8345, 0.3483, 0.6507], ["O", 0.0733, 0.4631, 0.8203], ["O", 0.3816, 0.3037, 0.6635], ["Nb", 0.6614, 0.1343, 0.6381], ["O", 0.9978, 0.2866, 0.8628], ["O", 0.6598, 0.3136, 0.6098], ["O", 0.0863, 0.4931, 0.7654], ["O", 0.5118, 0.6031, 0.6582], ["O", 0.6756, 0.3622, 0.9625], ["Nb", 0.1297, 0.5756, 0.6892], ["O", 0.7154, 0.5714, 0.913], ["Ta", 0.533, 0.119, 0.8897], ["O", 0.4703, 0.4593, 0.8747], ["O", 0.3322, 0.6453, 0.9612], ["O", 0.673, 0.0723, 0.7138], ["Nb", 0.0829, 0.192, 0.9334], ["O", 0.9822, 0.9814, 0.7618], ["Nb", 0.8549, 0.7745, 0.8437], ["Nb", 0.3536, 0.9701, 0.7786], ["O", 0.1827, 0.8486, 0.9626], ["Ta", 0.2017, 0.0757, 0.8383], ["O", 0.2508, 0.4036, 0.8048], ["O", 0.0801, 0.1941, 0.6577], ["O", 0.5725, 0.9708, 0.6611], ["Nb", 0.992, 0.2995, 0.6382], ["O", 0.2049, 0.8438, 0.7626], ["O", 0.1593, 0.8264, 0.6112], ["O", 0.2715, 0.7611, 0.7005], ["O", 0.8941, 0.4879, 0.9124], ["O", 0.3619, 0.9893, 0.9106], ["Nb", 0.9218, 0.3628, 0.8912], ["Nb", 0.3459, 0.2828, 0.8883], ["O", 0.4938, 0.126, 0.7581], ["O", 0.4924, 0.5027, 0.9632], ["O", 0.2525, 0.7918, 0.8547], ["Ta", 0.7109, 0.961, 0.6824], ["O", 0.7447, 0.8451, 0.6619], ["Nb", 0.3379, 0.9992, 0.948], ["Nb", 0.8778, 0.5313, 0.6383], ["O", 0.8075, 0.1625, 0.9637], ["O", 0.7283, 0.2582, 0.8826], ["Nb", 0.0429, 0.8618, 0.6332], ["O", 0.9871, 0.478, 0.6123], ["Nb", 0.0105, 0.0996, 0.7304], ["O", 0.6543, 0.7732, 0.61], ["O", 0.1795, 0.1411, 0.7123], ["O", 0.521, 0.0206, 0.858], ["O", 0.8865, 0.7336, 0.6527], ["Nb", 0.511, 0.3223, 0.633], ["Nb", 0.3918, 0.7222, 0.7231], ["Nb", 0.4332, 0.8544, 0.8362], ["O", 0.0022, 0.2121, 0.7619], ["Ta", 0.0804, 0.2894, 0.8298], ["O", 0.3746, 0.6262, 0.7601], ["O", 0.8626, 0.9801, 0.7098], ["O", 0.5484, 0.022, 0.6097], ["O", 0.3652, 0.1987, 0.6101], ["O", 0.4917, 0.9979, 0.9638], ["O", 0.8261, 0.8671, 0.8139], ["O", 0.7351, 0.0025, 0.7703], ["O", 0.509, 0.6494, 0.913], ["O", 0.176, 0.1316, 0.9103], ["Nb", 0.6291, 0.0682, 0.749], ["O", 0.9671, 0.5171, 0.964], ["O", 0.8836, 0.045, 0.9214], ["O", 0.873, 0.6474, 0.6076], ["O", 0.8353, 0.6742, 0.9633], ["O", 0.0873, 0.1194, 0.8133], ["O", 0.5555, 0.7918, 0.705], ["O", 0.2683, 0.7011, 0.8099], ["O", 0.6891, 0.4918, 0.6495], ["O", 0.5499, 0.1995, 0.6545], ["O", 0.0386, 0.6329, 0.6611], ["O", 0.7122, 0.5967, 0.8511], ["O", 0.0371, 0.535, 0.8702], ["O", 0.1709, 0.9915, 0.6597], ["Nb", 0.6637, 0.6676, 0.64], ["Ta", 0.2416, 0.5484, 0.7876], ["O", 0.117, 0.3186, 0.6107], ["O", 0.1914, 0.3497, 0.961], ["O", 0.7875, 0.8142, 0.8764], ["O", 0.3427, 0.1554, 0.9629], ["O", 0.9037, 0.179, 0.8125], ["Nb", 0.8946, 0.0316, 0.7901], ["Nb", 0.7268, 0.0154, 0.9398], ["Nb", 0.6371, 0.6273, 0.8882], ["O", 0.5393, 0.4885, 0.6107], ["O", 0.2152, 0.2502, 0.8541], ["O", 0.9986, 0.2562, 0.7135], ["O", 0.8318, 0.1829, 0.6112], ["O", 0.8283, 0.1313, 0.6609], ["O", 0.6151, 0.0405, 0.9132], ["Nb", 0.3788, 0.5326, 0.9409], ["O", 0.2832, 0.0322, 0.8088], ["O", 0.3537, 0.1324, 0.864], ["O", 0.4573, 0.887, 0.7476], ["Ta", 0.8198, 0.5175, 0.9454], ["O", 0.4913, 0.2631, 0.9042], ["O", 0.0532, 0.9232, 0.8537], ["O", 0.9688, 0.687, 0.8294], ["O", 0.2801, 0.3827, 0.9138], ["O", 0.9983, 0.9664, 0.6107], ["O", 0.4841, 0.9425, 0.8011]]}, "structure_after_r2scan": {"lattice_angstrom": [[9.567, 5.524, 0.0], [-9.567, 5.524, 0.0], [0.0, 0.0, 48.936]], "sites_fractional": [["Ga", 0.9942, 0.4919, 0.5752], ["Ga", 0.1654, 0.8311, 0.5739], ["Ga", 0.9976, 0.9951, 0.5731], ["Ga", 0.1585, 0.3277, 0.5746], ["Ga", 0.3334, 0.6644, 0.5681], ["Ga", 0.3347, 0.1667, 0.5728], ["Ga", 0.5056, 0.498, 0.5739], ["Ga", 0.6663, 0.8253, 0.5751], ["Ga", 0.5032, 0.0022, 0.5741], ["Ga", 0.6658, 0.3306, 0.573], ["Ga", 0.8361, 0.661, 0.5715], ["Ga", 0.8297, 0.1654, 0.5742], ["N", 0.1639, 0.6616, 0.5613], ["N", 0.3335, 0.9972, 0.561], ["N", 0.1648, 0.1646, 0.5611], ["N", 0.3325, 0.4951, 0.562], ["N", 0.5011, 0.832, 0.561], ["N", 0.5001, 0.3317, 0.5592], ["N", 0.6691, 0.6631, 0.5596], ["N", 0.83, 0.9967, 0.5616], ["N", 0.6664, 0.1651, 0.5595], ["N", 0.8335, 0.4939, 0.5592], ["N", 0.0013, 0.8316, 0.5593], ["N", 0.9967, 0.3298, 0.5599], ["Ga", 0.1641, 0.6657, 0.5204], ["Ga", 0.3337, 0.9998, 0.5209], ["Ga", 0.1664, 0.1664, 0.5208], ["Ga", 0.3333, 0.4974, 0.5205], ["Ga", 0.5021, 0.8352, 0.5203], ["Ga", 0.5007, 0.3333, 0.5201], ["Ga", 0.6672, 0.6663, 0.5203], ["Ga", 0.8328, 1.0, 0.5212], ["Ga", 0.6673, 0.1672, 0.5203], ["Ga", 0.8331, 0.4986, 0.5201], ["Ga", 0.0001, 0.8333, 0.5201], ["Ga", 0.9989, 0.3329, 0.5206], ["N", 0.0, 0.5, 0.5072], ["N", 0.1667, 0.8333, 0.5072], ["N", 0.0, 0.0, 0.5072], ["N", 0.1667, 0.3333, 0.5072], ["N", 0.3333, 0.6667, 0.5072], ["N", 0.3333, 0.1667, 0.5072], ["N", 0.5, 0.5, 0.5072], ["N", 0.6667, 0.8333, 0.5072], ["N", 0.5, 0.0, 0.5072], ["N", 0.6667, 0.3333, 0.5072], ["N", 0.8333, 0.6667, 0.5072], ["N", 0.8333, 0.1667, 0.5072], ["Ga", 0.0, 0.5, 0.4672], ["Ga", 0.1667, 0.8333, 0.4672], ["Ga", 0.0, 0.0, 0.4672], ["Ga", 0.1667, 0.3333, 0.4672], ["Ga", 0.3333, 0.6667, 0.4672], ["Ga", 0.3333, 0.1667, 0.4672], ["Ga", 0.5, 0.5, 0.4672], ["Ga", 0.6667, 0.8333, 0.4672], ["Ga", 0.5, 0.0, 0.4672], ["Ga", 0.6667, 0.3333, 0.4672], ["Ga", 0.8333, 0.6667, 0.4672], ["Ga", 0.8333, 0.1667, 0.4672], ["N", 0.1667, 0.6667, 0.4541], ["N", 0.3333, 1.0, 0.4541], ["N", 0.1667, 0.1667, 0.4541], ["N", 0.3333, 0.5, 0.4541], ["N", 0.5, 0.8333, 0.4541], ["N", 0.5, 0.3333, 0.4541], ["N", 0.6667, 0.6667, 0.4541], ["N", 0.8333, 1.0, 0.4541], ["N", 0.6667, 0.1667, 0.4541], ["N", 0.8333, 0.5, 0.4541], ["N", 0.0, 0.8333, 0.4541], ["N", 1.0, 0.3333, 0.4541], ["Ga", 0.1667, 0.6667, 0.4141], ["Ga", 0.3333, 1.0, 0.4141], ["Ga", 0.1667, 0.1667, 0.4141], ["Ga", 0.3333, 0.5, 0.4141], ["Ga", 0.5, 0.8333, 0.4141], ["Ga", 0.5, 0.3333, 0.4141], ["Ga", 0.6667, 0.6667, 0.4141], ["Ga", 0.8333, 1.0, 0.4141], ["Ga", 0.6667, 0.1667, 0.4141], ["Ga", 0.8333, 0.5, 0.4141], ["Ga", 0.0, 0.8333, 0.4141], ["Ga", 1.0, 0.3333, 0.4141], ["N", 0.0, 0.5, 0.4011], ["N", 0.1667, 0.8333, 0.4011], ["N", 0.0, 0.0, 0.4011], ["N", 0.1667, 0.3333, 0.4011], ["N", 0.3333, 0.6667, 0.4011], ["N", 0.3333, 0.1667, 0.4011], ["N", 0.5, 0.5, 0.4011], ["N", 0.6667, 0.8333, 0.4011], ["N", 0.5, 0.0, 0.4011], ["N", 0.6667, 0.3333, 0.4011], ["N", 0.8333, 0.6667, 0.4011], ["N", 0.8333, 0.1667, 0.4011], ["Ga", 0.0, 0.5, 0.3611], ["Ga", 0.1667, 0.8333, 0.3611], ["Ga", 0.0, 0.0, 0.3611], ["Ga", 0.1667, 0.3333, 0.3611], ["Ga", 0.3333, 0.6667, 0.3611], ["Ga", 0.3333, 0.1667, 0.3611], ["Ga", 0.5, 0.5, 0.3611], ["Ga", 0.6667, 0.8333, 0.3611], ["Ga", 0.5, 0.0, 0.3611], ["Ga", 0.6667, 0.3333, 0.3611], ["Ga", 0.8333, 0.6667, 0.3611], ["Ga", 0.8333, 0.1667, 0.3611], ["N", 0.1667, 0.6667, 0.348], ["N", 0.3333, 1.0, 0.348], ["N", 0.1667, 0.1667, 0.348], ["N", 0.3333, 0.5, 0.348], ["N", 0.5, 0.8333, 0.348], ["N", 0.5, 0.3333, 0.348], ["N", 0.6667, 0.6667, 0.348], ["N", 0.8333, 1.0, 0.348], ["N", 0.6667, 0.1667, 0.348], ["N", 0.8333, 0.5, 0.348], ["N", 0.0, 0.8333, 0.348], ["N", 1.0, 0.3333, 0.348], ["H", 0.3333, 1.0, 0.3271], ["H", 0.1667, 0.1667, 0.3271], ["H", 0.3333, 0.5, 0.3271], ["H", 0.5, 0.8333, 0.3271], ["H", 0.6667, 0.6667, 0.3271], ["H", 0.6667, 0.1667, 0.3271], ["H", 0.8333, 0.5, 0.3271], ["H", 0.0, 0.8333, 0.3271], ["H", 1.0, 0.3333, 0.3271], ["Ga", 0.9989, 0.5033, 0.0004], ["Ga", 0.1662, 0.8339, 0.0004], ["Ga", 0.0061, 0.0099, 0.9992], ["Ga", 0.1703, 0.3363, 0.9988], ["Ga", 0.3338, 0.6666, 0.999], ["Ga", 0.3352, 0.1695, 0.0004], ["Ga", 0.5019, 0.5017, 0.0012], ["Ga", 0.6683, 0.8362, 0.9995], ["Ga", 0.5013, 0.0013, 0.0016], ["Ga", 0.6681, 0.337, 0.0004], ["Ga", 0.8353, 0.6715, 0.0006], ["Ga", 0.8336, 0.1695, 0.0007], ["N", 0.169, 0.6686, 0.0126], ["N", 0.3337, 0.0014, 0.0137], ["N", 0.1718, 0.1728, 0.0135], ["N", 0.3344, 0.502, 0.0133], ["N", 0.5001, 0.833, 0.0128], ["N", 0.5013, 0.3351, 0.0133], ["N", 0.6676, 0.6705, 0.0129], ["N", 0.8359, 0.0027, 0.0128], ["N", 0.6672, 0.1698, 0.0134], ["N", 0.8331, 0.5035, 0.0144], ["N", 0.0026, 0.8405, 0.0124], ["N", 0.0026, 0.3361, 0.0121], ["Ga", 0.1674, 0.6669, 0.0527], ["Ga", 0.3332, 0.0003, 0.0532], ["Ga", 0.1675, 0.1678, 0.053], ["Ga", 0.3329, 0.5, 0.0529], ["Ga", 0.4997, 0.8326, 0.0528], ["Ga", 0.5001, 0.3333, 0.0531], ["Ga", 0.667, 0.6674, 0.0529], ["Ga", 0.8338, 0.0001, 0.0527], ["Ga", 0.6668, 0.1675, 0.0532], ["Ga", 0.8332, 0.5004, 0.0534], ["Ga", 0.0005, 0.8347, 0.0527], ["Ga", 0.001, 0.3339, 0.0525], ["N", 0.0, 0.5, 0.0662], ["N", 0.1667, 0.8333, 0.0662], ["N", 0.0, 0.0, 0.0662], ["N", 0.1667, 0.3333, 0.0662], ["N", 0.3333, 0.6667, 0.0662], ["N", 0.3333, 0.1667, 0.0662], ["N", 0.5, 0.5, 0.0662], ["N", 0.6667, 0.8333, 0.0662], ["N", 0.5, 0.0, 0.0662], ["N", 0.6667, 0.3333, 0.0662], ["N", 0.8333, 0.6667, 0.0662], ["N", 0.8333, 0.1667, 0.0662], ["Ga", 0.0, 0.5, 0.1061], ["Ga", 0.1667, 0.8333, 0.1061], ["Ga", 0.0, 0.0, 0.1061], ["Ga", 0.1667, 0.3333, 0.1061], ["Ga", 0.3333, 0.6667, 0.1061], ["Ga", 0.3333, 0.1667, 0.1061], ["Ga", 0.5, 0.5, 0.1061], ["Ga", 0.6667, 0.8333, 0.1061], ["Ga", 0.5, 0.0, 0.1061], ["Ga", 0.6667, 0.3333, 0.1061], ["Ga", 0.8333, 0.6667, 0.1061], ["Ga", 0.8333, 0.1667, 0.1061], ["N", 0.1667, 0.6667, 0.1192], ["N", 0.3333, 1.0, 0.1192], ["N", 0.1667, 0.1667, 0.1192], ["N", 0.3333, 0.5, 0.1192], ["N", 0.5, 0.8333, 0.1192], ["N", 0.5, 0.3333, 0.1192], ["N", 0.6667, 0.6667, 0.1192], ["N", 0.8333, 1.0, 0.1192], ["N", 0.6667, 0.1667, 0.1192], ["N", 0.8333, 0.5, 0.1192], ["N", 0.0, 0.8333, 0.1192], ["N", 1.0, 0.3333, 0.1192], ["Ga", 0.1667, 0.6667, 0.1592], ["Ga", 0.3333, 1.0, 0.1592], ["Ga", 0.1667, 0.1667, 0.1592], ["Ga", 0.3333, 0.5, 0.1592], ["Ga", 0.5, 0.8333, 0.1592], ["Ga", 0.5, 0.3333, 0.1592], ["Ga", 0.6667, 0.6667, 0.1592], ["Ga", 0.8333, 1.0, 0.1592], ["Ga", 0.6667, 0.1667, 0.1592], ["Ga", 0.8333, 0.5, 0.1592], ["Ga", 0.0, 0.8333, 0.1592], ["Ga", 1.0, 0.3333, 0.1592], ["N", 0.0, 0.5, 0.1723], ["N", 0.1667, 0.8333, 0.1723], ["N", 0.0, 0.0, 0.1723], ["N", 0.1667, 0.3333, 0.1723], ["N", 0.3333, 0.6667, 0.1723], ["N", 0.3333, 0.1667, 0.1723], ["N", 0.5, 0.5, 0.1723], ["N", 0.6667, 0.8333, 0.1723], ["N", 0.5, 0.0, 0.1723], ["N", 0.6667, 0.3333, 0.1723], ["N", 0.8333, 0.6667, 0.1723], ["N", 0.8333, 0.1667, 0.1723], ["Ga", 0.0, 0.5, 0.2123], ["Ga", 0.1667, 0.8333, 0.2123], ["Ga", 0.0, 0.0, 0.2123], ["Ga", 0.1667, 0.3333, 0.2123], ["Ga", 0.3333, 0.6667, 0.2123], ["Ga", 0.3333, 0.1667, 0.2123], ["Ga", 0.5, 0.5, 0.2123], ["Ga", 0.6667, 0.8333, 0.2123], ["Ga", 0.5, 0.0, 0.2123], ["Ga", 0.6667, 0.3333, 0.2123], ["Ga", 0.8333, 0.6667, 0.2123], ["Ga", 0.8333, 0.1667, 0.2123], ["N", 0.1667, 0.6667, 0.2254], ["N", 0.3333, 1.0, 0.2254], ["N", 0.1667, 0.1667, 0.2254], ["N", 0.3333, 0.5, 0.2254], ["N", 0.5, 0.8333, 0.2254], ["N", 0.5, 0.3333, 0.2254], ["N", 0.6667, 0.6667, 0.2254], ["N", 0.8333, 1.0, 0.2254], ["N", 0.6667, 0.1667, 0.2254], ["N", 0.8333, 0.5, 0.2254], ["N", 0.0, 0.8333, 0.2254], ["N", 1.0, 0.3333, 0.2254], ["H", 0.3333, 1.0, 0.2462], ["H", 0.1667, 0.1667, 0.2462], ["H", 0.3333, 0.5, 0.2462], ["H", 0.5, 0.8333, 0.2462], ["H", 0.6667, 0.6667, 0.2462], ["H", 0.6667, 0.1667, 0.2462], ["H", 0.8333, 0.5, 0.2462], ["H", 0.0, 0.8333, 0.2462], ["H", 1.0, 0.3333, 0.2462], ["O", 0.2326, 0.5245, 0.7094], ["O", 0.9618, 0.4843, 0.7161], ["Nb", 0.1946, 0.1585, 0.673], ["O", 0.0403, 0.0707, 0.9632], ["O", 0.492, 0.7439, 0.8318], ["Nb", 0.9425, 0.3435, 0.7429], ["O", 0.6702, 0.8553, 0.9619], ["Nb", 0.0874, 0.6361, 0.8383], ["O", 0.7629, 0.2546, 0.7568], ["O", 0.0023, 0.2953, 0.9169], ["O", 0.0968, 0.4425, 0.6618], ["O", 0.82, 0.3401, 0.6509], ["O", 0.1032, 0.4889, 0.8212], ["O", 0.3664, 0.3015, 0.6625], ["Nb", 0.6503, 0.1316, 0.6396], ["O", 0.0313, 0.3152, 0.8627], ["O", 0.6637, 0.3302, 0.6104], ["O", 0.082, 0.488, 0.7662], ["O", 0.4942, 0.5971, 0.6583], ["O", 0.6798, 0.3598, 0.9628], ["Nb", 0.1045, 0.5676, 0.6899], ["O", 0.7228, 0.5641, 0.9134], ["Ta", 0.5334, 0.1001, 0.8887], ["O", 0.4772, 0.4497, 0.8761], ["O", 0.3348, 0.64, 0.9612], ["O", 0.6482, 0.0406, 0.7206], ["Nb", 0.0902, 0.1895, 0.933], ["O", 0.9797, 0.9856, 0.7623], ["Nb", 0.8535, 0.7742, 0.8436], ["Nb", 0.3097, 0.9256, 0.7741], ["O", 0.1851, 0.8485, 0.9625], ["Ta", 0.2026, 0.0602, 0.8375], ["O", 0.26, 0.413, 0.8042], ["O", 0.0642, 0.1867, 0.6578], ["O", 0.5571, 0.9766, 0.6641], ["Nb", 0.9819, 0.2943, 0.638], ["O", 0.1612, 0.8534, 0.7548], ["O", 0.1519, 0.8231, 0.6112], ["O", 0.2472, 0.7505, 0.7007], ["O", 0.8968, 0.4723, 0.9137], ["O", 0.3636, 0.9757, 0.9098], ["Nb", 0.9242, 0.3564, 0.8902], ["Nb", 0.3507, 0.2707, 0.888], ["O", 0.4582, 0.0994, 0.7585], ["O", 0.4933, 0.4974, 0.9632], ["O", 0.2551, 0.7838, 0.8498], ["Ta", 0.6955, 0.9609, 0.6849], ["O", 0.7193, 0.8412, 0.6635], ["Nb", 0.3381, 0.9976, 0.947], ["Nb", 0.8567, 0.5197, 0.6376], ["O", 0.8107, 0.1575, 0.9632], ["O", 0.7348, 0.2414, 0.8819], ["Nb", 0.0284, 0.8536, 0.6326], ["O", 0.9747, 0.4694, 0.6125], ["Nb", 0.9971, 0.097, 0.7305], ["O", 0.6425, 0.7747, 0.6105], ["O", 0.1657, 0.1447, 0.7116], ["O", 0.5236, 0.0037, 0.857], ["O", 0.8694, 0.7388, 0.6525], ["Nb", 0.4993, 0.3239, 0.6332], ["Nb", 0.3728, 0.71, 0.7219], ["Nb", 0.4366, 0.8648, 0.8285], ["O", 0.9967, 0.2142, 0.7622], ["Ta", 0.1064, 0.2977, 0.8298], ["O", 0.366, 0.6074, 0.7572], ["O", 0.8502, 0.9722, 0.7103], ["O", 0.5383, 0.0245, 0.6106], ["O", 0.3622, 0.1966, 0.6096], ["O", 0.4887, 0.9967, 0.9636], ["O", 0.8273, 0.876, 0.8155], ["O", 0.7363, 0.0004, 0.7734], ["O", 0.5127, 0.6427, 0.9133], ["O", 0.1859, 0.1243, 0.9111], ["Nb", 0.6058, 0.0552, 0.7558], ["O", 0.9731, 0.5165, 0.9642], ["O", 0.8904, 0.036, 0.9211], ["O", 0.8704, 0.6485, 0.6078], ["O", 0.8376, 0.6706, 0.9633], ["O", 0.1014, 0.1214, 0.8134], ["O", 0.5351, 0.7807, 0.7041], ["O", 0.2701, 0.7393, 0.7978], ["O", 0.6756, 0.4921, 0.6501], ["O", 0.5405, 0.2027, 0.6543], ["O", 0.0123, 0.6228, 0.6613], ["O", 0.7112, 0.5959, 0.8512], ["O", 0.0088, 0.5371, 0.8687], ["O", 0.1562, 0.9861, 0.6593], ["Nb", 0.649, 0.6692, 0.641], ["Ta", 0.2452, 0.5577, 0.7863], ["O", 0.1108, 0.3171, 0.6109], ["O", 0.1939, 0.3477, 0.9609], ["O", 0.7854, 0.8078, 0.8776], ["O", 0.3439, 0.1538, 0.9626], ["O", 0.9272, 0.1952, 0.8136], ["Nb", 0.8986, 0.0373, 0.7911], ["Nb", 0.7353, 0.0105, 0.9392], ["Nb", 0.6421, 0.6211, 0.8891], ["O", 0.5276, 0.4883, 0.6108], ["O", 0.2261, 0.2441, 0.8542], ["O", 0.9658, 0.2448, 0.7144], ["O", 0.8217, 0.1751, 0.6119], ["O", 0.8128, 0.1266, 0.6625], ["O", 0.6162, 0.025, 0.9128], ["Nb", 0.3796, 0.5259, 0.9408], ["O", 0.2651, 0.9887, 0.8095], ["O", 0.358, 0.1226, 0.8629], ["O", 0.4192, 0.8595, 0.7488], ["Ta", 0.8235, 0.5133, 0.9457], ["O", 0.4967, 0.2477, 0.9034], ["O", 0.0521, 0.9184, 0.855], ["O", 0.9601, 0.6905, 0.8266], ["O", 0.2839, 0.3738, 0.9139], ["O", 0.9901, 0.9637, 0.6105], ["O", 0.5137, 0.9735, 0.7968]]}, "definitions": "The barrier for holes is the channel's valence edge less the insulator's, and that for electrons is the insulator's conduction edge less the channel's. By our own rule, the glass's valence edge passes over one filled level for every 20 anions, which in oxides usually puts it 0.2 to 0.7 eV under the highest, and with nitrogen can put it further. Its conduction edge passes over up to as many empty levels that are spread over fewer than ten atoms.", "run_times": ["r²SCAN and HSE06 on the channel's crystal (4 atoms): 11 s on 16 vCPUs (Intel Xeon).", "melt, quench and vibrations of the glass with PET-MAD, 6 runs (105 atoms): 850 to 2,890 s each on 4 vCPUs (AMD EPYC, Intel Xeon).", "r²SCAN relaxation of the glass in the DFT code, 6 runs (105 atoms): 214 to 764 s each on 16 vCPUs (AMD EPYC, Intel Xeon).", "levels of the glass in the DFT code, once with HSE06 and twice with dielectric-dependent PBE0, 6 runs (105 atoms): 308 to 757 s each on 16 vCPUs (AMD EPYC, Intel Xeon).", "melt and quench of the insulator on the channel with PET-MAD, 10 runs (282 atoms): 651 to 2,253 s each on 16 vCPUs (AMD EPYC, Intel Xeon).", "r²SCAN relaxation of the stack in the DFT code, 10 runs (372 atoms): 413 to 1,036 s each on 16 vCPUs (AMD EPYC, Intel Xeon)."]}